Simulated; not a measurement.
{"fragment": "CH2CO", "formula": "C2H2O", "covered_by": "Si*, 24 in the cell, or 15.2 a nm²", "face": "MnP-type RhSi(011)", "about": "Part of a network of reactions for the thermal atomic layer deposition of RhSi on itself. The slab was cut from the crystal at rev-vdW-DF2's lattice (a = 5.570, b = 3.107, c = 6.393 Å), and is 7.0 Å thick, with its lowest 50% of atoms held and Si outermost. In rev-vdW-DF2 it had the lowest surface energy of 38 endings of 9 low-index faces that aren't polar, each in its smallest cell, at chemical potentials midway between those of the film's equilibria with its two neighbouring solids. In rev-vdW-DF2's tests of this slab with Cl, CO and an adatom, a finer k-mesh than the energies' moved an energy of adsorption by up to 0.02 eV (1.2%), and more held layers by 0.05 eV (3.8%), where the percentages are of those energies' mean size. The film is taken to be this form of the crystal, though it may grow in another, or be amorphous.", "method": "Plane-wave PAW DFT in our DFT code. rev-vdW-DF2 made the structures and vibrations, from starts that learned potentials proposed, and r²SCAN+rVV10, optB88-vdW and RPBE are single points on those structures. optB88-vdW is close kin to rev-vdW-DF2, so their agreement shows little. RPBE has no dispersion, so it binds large fragments too weakly, to the slab and to each other. A star marks what is adsorbed. Energies are electronic, with no zero-point energy unless they say so. PET-MAD ran with D3 dispersion. The slab is Rh48Si48, with its lowest 48 atoms held, in a cell of 1.58 nm² by 25 Å, with a dipole correction. Its k-mesh is 2×2 shifted for structures and 2×2 shifted for energies, which are extrapolated from a Gaussian smearing of 0.2 eV. Each energy had a search for lower electronic states. rev-vdW-DF2's also tested for a magnet, and the other methods have spin only where it found one. In a bond or a structure the slab's atoms are marked (s) and the layer's (l), and z is from the slab's highest atom under the layer alone. Atoms count as bonded within 1.22 times the sum of their covalent radii plus 0.1 Å, and hollows of different stacking aren't told apart. Wavenumbers are with the slab held still, so by the reduced mass the stretch of a bond to one of its atoms is too low, by up to about half where that atom is much the lighter. The layer is held still too, so the stretch of a heavy atom's bond to one of its light atoms can be several times too low. The layer serves as the surface. Its atoms stay near their places in the lowest arrangement found in which all touch the slab, and none of the slab's moves by over about 1.8 Å. Each energy is taken against that layer alone. Whatever the equation names is added to the whole layer. Whether such a layer would form, or last at a process's temperature, isn't tested here.", "the_layer_alone_in_rev-vdW-DF2": {"copies_by_their_bonds": {"Si to 2 Rh and 1 Si": 8, "Si to 1 Si": 7, "Si to 1 Rh and 1 Si": 5, "Si to 1 Rh and 2 Si": 4}, "contacts_of_bonding_length_between_copies": {"Si–Si": 34}}, "known_errors": ["Against 9 binding energies of H, O and small molecules on Ru, Rh and Ir, derived from measurements, the mean absolute error was 0.33 eV (29% of the mean size) in rev-vdW-DF2, 0.49 (43%) in r²SCAN+rVV10, 0.33 (29%) in optB88-vdW and 0.29 (25%) in RPBE. In rev-vdW-DF2, all of them were too strong. RPBE's error is mostly that of NH₃ and two alkanes, which it binds too weakly or not at all. In rev-vdW-DF2, 7 differences between them of over 0.2 eV (0.61 on average) were 25% off, and 100% had the right sign. So rev-vdW-DF2 missed our pass mark (0.2 eV and 25%, with differences under 50% off and 85% right in sign). Trends between faces are barely tested. No measured case had a halogen, a precursor or a large ligand, or was on Mo or a compound.", "That check is of clean faces. Among spectators only two values were checked, water's binding among O on Ru and CO's barrier to burning among O on Rh (with 0.44 of a layer, against the measured 0.5), and the mean absolute error was 0.18 eV (20% of the mean size) in rev-vdW-DF2, 0.33 (37%) in r²SCAN+rVV10, 0.18 (21%) in optB88-vdW and 0.27 (30%) in RPBE. These are too few for a pass.", "A lower arrangement may exist. A fragment that is no step's reactant has seldom had such a start.", "Of 161 random states and tops on covered faces, a search twice as long from another seed found one lower by over 0.1 eV for 29 (18%), by 1.12 eV at most, and only a higher one for 25. It found one for 1 of the 2 that had none.", "In 14 random cases with no spin in the narrower cells, VASP's r²SCAN+rVV10 gave the saddles' heights over their two ends within 0.008 eV of this program's on average (1.0% of their mean size), and 0.04 eV at worst."], "search": "The learned potential PET-MAD relaxed 112 starts, and then 64 changes to the lowest. Another learned potential relaxed the lowest again, with more starts. DFT relaxed 3 of the proposed structures.", "reaction": "CH2CO(g) → CH2CO*", "its_energy_eV": {"covered": {"rev-vdW-DF2": -1.92, "r²SCAN+rVV10": -2.15, "optB88-vdW": -1.96, "RPBE": -1.28, "range": "0.87 eV, 48% of their mean size (0.23 eV without RPBE)", "signs": "agree"}, "clean": {"rev-vdW-DF2": -1.69, "r²SCAN+rVV10": -1.94, "optB88-vdW": -1.63, "RPBE": -0.87}}, "rise_from_the_clean_face_eV": {"rev-vdW-DF2": -0.23, "r²SCAN+rVV10": -0.21, "optB88-vdW": -0.33, "RPBE": -0.41, "range": "0.20 eV, 68% of their mean size (0.12 eV without RPBE)", "signs": "agree"}, "in_rev-vdW-DF2": {"bonded": "C to 1 Si; O to 1 Si", "bonded_on_the_clean_face": "C to 1 Si; C to 1 Rh and 2 Si; O to 1 Si", "bonds_to_the_slab_Å": {"C4–Si(l)": [1.91], "O5–Si(l)": [1.69]}, "own_bonds_Å": {"C1–H2": 1.09, "C1–H3": 1.09, "C1–C4": 1.34, "C4–O5": 1.39}, "bader_charge_e": -1.47, "bader_charges_e": {"C1": -0.04, "H2": 0.05, "H3": 0.03, "C4": -0.18, "O5": -1.34}, "work_function_eV": {"the_layer_alone": 4.76, "with_it": 4.76}, "structure_Å": "C1 0.00 0.00 4.60; H2 0.57 0.09 5.53; H3 -0.90 -0.61 4.60; C4 0.39 0.64 3.49; O5 1.52 1.45 3.51; Si(l) -0.62 0.52 1.87; Si(l) 2.38 1.59 2.07"}, "run_times": ["a search for a fragment's layers with the learned potential PET-MAD (132 atoms): 6,828 s on 16 vCPUs (AMD EPYC).", "anneals by molecular dynamics, and relaxations with a learned potential, and not DFT (120 atoms): 67 s on one shared H100.", "relaxations with a learned potential, and not DFT, 2 runs (120 to 125 atoms): 1 to 11 s each on one shared H100.", "rev-vdW-DF2 relaxation of a slab in our DFT code, 8 runs (120 to 125 atoms): 104 to 375 s each on 16 vCPUs (AMD EPYC, Intel Xeon).", "rev-vdW-DF2 single point on a slab in our DFT code, with a search for lower electronic states, 4 runs (120 to 125 atoms): 62 to 357 s each on 16 vCPUs (AMD EPYC, Intel Xeon).", "a search for a fragment's poses with the learned potential PET-MAD (125 atoms): 1,121 s on 16 vCPUs (AMD EPYC).", "r²SCAN+rVV10 single point on a slab in our DFT code, with a search for lower electronic states, 2 runs (120 to 125 atoms): 136 to 539 s each on 16 vCPUs (AMD EPYC, Intel Xeon).", "optB88-vdW single point on a slab in our DFT code, with a search for lower electronic states, 2 runs (120 to 125 atoms): 39 to 55 s each on 16 vCPUs (AMD EPYC, Intel Xeon).", "RPBE single point on a slab in our DFT code, with a search for lower electronic states, 2 runs (120 to 125 atoms): 42 to 79 s each on 16 vCPUs (Intel Xeon).", "rev-vdW-DF2 force constants of an adsorbate by finite differences in our DFT code (125 atoms): 786 s on 16 vCPUs (AMD EPYC)."]}